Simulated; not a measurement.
{"formula": "Sc5Bi3", "space_group": "Pnma", "property": "pair of antisites", "of": {"defect": "Bi and Sc on each other's sites", "charge": 0}, "method": {"name": "r²SCAN supercell, relaxed in a fixed cell", "program": "dft", "known_error": "It wasn't checked against measurement; in our tests larger cells changed it by up to 0.52 eV, and may change it by more where the two atoms aren't neighbours or leave their sites."}, "notes": ["Two nearby atoms of unlike elements, from among Bi and Sc, were exchanged in a ferromagnetic supercell of 64 atoms that repeats every 11.9 Å, and all atoms were relaxed in the fixed cell.", "An element's sites are numbered in the order in which the structure lists them.", "The values leave out spin–orbit coupling."], "caution": "Some of these results are doubtful; see the notes after them.", "values": {"energy_to_exchange_two_nearby_atoms_eV": 3.03}, "structure": {"cell": {"a": 11.322, "b": 8.936, "c": 7.814}, "sites": [["Sc", "4c", 0.006, 0.25, 0.0207], ["Sc", "4c", 0.231, 0.25, 0.324], ["Sc", "4c", 0.2878, 0.25, 0.8393], ["Sc", "8d", 0.065, 0.0645, 0.6932], ["Bi", "4c", 0.4746, 0.25, 0.0982], ["Bi", "8d", 0.1755, 0.5091, 0.064]], "relaxed_in": "r²SCAN", "starting_structure": "a calculated one from the Materials Project"}, "ground_state": {"method": "r²SCAN", "program": "dft", "energy_above_hull_meV_per_atom": 0, "magnetic_order": "ferromagnetic", "kind_of_order_is_decided_in_this_method": false}, "notes_on_the_results": {"notes": ["Those differ slightly, which adds to the error of any difference between the runs, and can by itself fail a check.", "The cheapest pair that stays exchanged is Bi1–Sc4 (3.00 Å), whose exchange takes 3.03 eV.", "The mean distance to the atoms that were nearest to each site goes from 3.01 to 2.99 Å with Sc on Bi1's site (7 Sc and 1 Bi, which end at 2.73 to 3.27 Å) and from 3.11 to 3.31 Å with Bi on Sc4's site (3 Sc and 3 Bi, which end at 2.81 to 3.92 Å). Those atoms are each site's nearest before the swap, and needn't be so afterwards. The distances that shorten by 0.4 Å or more, to under 3.6 Å, are 1 Bi–Sc from 3.82 to 3.11 Å, 1 Bi–Sc from 4.11 to 3.19 Å and 1 Bi–Sc from 4.11 to 3.58 Å. In all, 1 Bi and 1 Sc move by 0.8 Å.", "It changes the crystal's net moment by −1.17 μB.", "A learned potential (PET-OMat) gave DFT its first guesses, and found no other low minimum by pushing the atoms around this pair, leaving aside any in which it goes back. Also relaxed: Bi2–Sc4 (3.15 Å), 0.42 eV higher; Bi1–Sc4 (2.94 Å), 0.53 eV higher; Bi2–Sc1 (3.05 Å), 0.63 eV higher; Bi2–Sc4 (3.36 Å), 0.83 eV higher; Bi1–Sc2 (2.97 Å), 0.86 eV higher; Bi2–Sc4 (3.22 Å), 0.91 eV higher; Bi2–Sc1 (3.03 Å), 0.92 eV higher; Bi2–Sc3 (5.88 Å), 1.99 eV higher; Bi2–Sc3 (6.49 Å), 2.05 eV higher; Bi2–Sc3 (5.72 Å), 2.06 eV higher; Bi2–Sc2 (6.26 Å), 2.07 eV higher; Bi2–Sc3 (6.07 Å), 2.10 eV higher; and 3 more. Part of that comparison is only on the relaxation's coarser k-points. Bi2–Sc2 (3.04 Å), Bi2–Sc3 (3.07 Å), Bi2–Sc2 (3.14 Å) and Bi2–Sc3 (3.17 Å) don't count, since on relaxing one of the two atoms goes back to its own site. Further pairs were relaxed only with that potential, which puts Bi1–Sc1 (3.00 Å), Bi1–Sc3 (2.93 Å) and Bi1–Sc2 (3.27 Å) higher, though it can misrank them.", "The remaining notes are on the crystal's structure and ground state.", "The magnetic order is undecided, since the lowest states are too close to rank with confidence. DFT often gives a metal weak moments that the real one lacks, so this one's may not be real."]}, "run_times": {"this_property": ["The learned potential PET-OMat, relaxations of a supercell with an antisite pair, 2 runs (64 atoms): 69 s (8 defect positions) and 78 s (15 defect positions) on 16 vCPUs (AMD EPYC).", "r²SCAN relaxation in a fixed cell, 23 runs (64 atoms, 16 k-points, spin-polarised): from 4.9 min (6 steps) to 34 min (23 steps) on 16 vCPUs (AMD EPYC), summing to 4.9 h.", "r²SCAN single point, 42 runs (spin-polarised): from 46 s (32 atoms, 32 k-points) to 23 min (64 atoms, 16 k-points) on 16 vCPUs (AMD EPYC), summing to 6.1 h.", "r²SCAN single point (64 atoms, 16 k-points, spin-polarised): 30 min on 16 vCPUs (AMD EPYC).", "Together these used 184 vCPU-hours.", "Its runs, timed or not, include those on the perfect crystal."]}}